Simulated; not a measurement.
{"formula": "IrAuZn2", "space_group": "P4/mmm", "property": "optical response and colour of a metal", "method": {"name": "r²SCAN", "program": "dft", "known_error": "In our tests on 21 metals, its reflectance near 633 nm missed the measured one by 4 percentage points in the median, but by 19 to 28 in copper, TiN and AuAl₂, and in an earlier test by 38 in VN."}, "notes": ["The spectrum is that of independent particles, without local fields or spin–orbit coupling. The free electrons' damping isn't calculated, but taken as 0.1 eV. The transitions between bands are smeared by 0.1 eV, and their lifetimes, which would smooth peaks and dips, are left out.", "A reflectance is a flat surface's at normal incidence, and the colour is that of its mirror reflection in daylight. They and ε are means over polarisations. The film is free-standing and has that mean ε, and the sunlight is AM1.5G. The sphere is far smaller than the wavelength, and a value for a range is a mean over photon energy. The dip is the lowest clear local minimum from 390 to 750 nm, and its place is only rough.", "r²SCAN puts the filled d bands of Au too high, so any transitions from them begin too low, in a true metal by some tenths of an eV.", "The lowest plasmon is taken as the first energy at which ε₁ rises through zero with an ε₂ under 2, or under 5 if that zero is sharp. The strongest peak of energy loss can lie far higher. Over 8 eV ε₁ often grazes zero, so the plasmon can be many eV wide, and another zero could have counted. Its energy hasn't been tested against measurement."], "values": {"unscreened_plasma_energy_of_free_electrons_eV": 5.88, "least_unscreened_plasma_energy_over_polarisations_eV": 5.43, "polarisation_of_plasmon_and_onset": "across c", "lowest_plasmon_eV": 16.21, "interband_onset_eV": null, "reflectance_percent": {"450 nm": 49, "550 nm": 61, "633 nm": 64, "650 nm": 64}, "permittivity_at_633_nm": {"ε1": -11, "ε2": 21}, "dip_in_reflectance": {"wavelength_nm": 740, "reflectance_percent": 60}, "interband_ε2": {"0.5 eV": 35, "0.75 eV": 31, "1 eV": 36, "1.25 eV": 26, "1.5 eV": 22, "2 eV": 19, "3 eV": 8.5, "5 eV": 8.1}, "plasmonic_quality_−ε1/ε2_at_633_nm": 0.53, "colour_CIELAB": {"L*": 82, "a*": -1, "b*": 11, "C*": 11}, "sunlight_absorbed_by_an_opaque_piece_percent": 37, "daylight_through_a_10_nm_film_percent": 28, "width_of_hyperbolic_range_eV": 0.0, "absorption_of_a_small_sphere_in_water_um2_per_um3": {"400 to 700 nm": 21, "700 to 1350 nm": 5.2}, "mean_interband_ε2_from_800_to_2500_nm": 30}, "structure": {"cell": {"a": 3.143, "c": 5.858}, "sites": [["Ir", "1a", 0, 0, 0], ["Au", "1b", 0, 0, 0.5], ["Zn", "2h", 0.5, 0.5, 0.2332]], "relaxed_in": "r²SCAN", "starting_structure": "a calculated one from the Alexandria database"}, "ground_state": {"method": "r²SCAN", "program": "dft", "energy_above_hull_meV_per_atom": 3, "magnetic_order": "none"}, "notes_on_the_results": {"notes": ["The free electrons' plasma energy is 5.88 eV (6.1 across c and 5.4 along c). The plasmon is given for light polarised across c, where the crystal conducts best. That polarisation's ε₁ first rises through zero at 3.38 eV, but with an ε₂ of 7.4 that is too damped to count as a plasmon. The lowest zero that is sharp, or has little loss, is the plasmon at 16.21 eV.", "Up to 8 eV, the mean ε₂ of the transitions between bands has local peaks of 39 at 0.9 eV and 11 at 4.2 eV. For light polarised across c, the ε₂ of the transitions between bands is already over 1 at 0.3 eV, the lowest energy that is looked at, so no onset is given. A clear window, in which it stays under 1 just above the plasmon, is looked for only where the plasmon lies under 5 eV.", "At 633 nm, by axis, ε is −15 + 25i across c and −3.7 + 14i along c. Depending on the polarisation, it reflects 70% across c and 54% along c, a contrast of 16 points.", "Between 0.5 and 5 eV, a small sphere of it in water absorbs with its most prominent peak at 3.24 eV, where its cross-section for each volume is 36 μm² per μm³ and ε is −0.86 + 7.3i for the polarisation that absorbs most. By 5 eV that cross-section has risen further, to 61. The sphere's plasmon needs ε₁ near −3.5 and a small ε₂.", "From 2.75 eV to 3.37 eV, ε₁ is negative for one polarisation and positive for another, and that is the widest of several such stretches. But to count as hyperbolic it has to be larger in size than ε₂ in both, and no such range is 0.05 eV wide. Within that stretch it comes nearest at 3.07 eV, where ε is −2.2 + 7.8i across c and 2.8 + 10i along c.", "The remaining notes are on the crystal's structure and ground state.", "The crystal's relaxation began in space group Pmmm with 4 atoms in the primitive cell, and ended within 0.03 Å of the higher symmetry of space group P4/mmm."]}, "run_times": {"this_property": ["r²SCAN single point with independent-particle optics (4 atoms, 980 k-points, 245-point k-mesh for the optics, 55 bands, k·p interpolation between the k-points): 21 s on 4 vCPUs (AMD EPYC)."]}}